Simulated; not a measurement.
{"material": "amorphous Ta₀.₉Al₀.₁O₂.₄ on monolayer WSe₂", "family": "amorphous insulators on monolayer channels", "design": {"channel": "WSe2", "host": "Ta", "guest": "Al", "share": 0.1, "nitrogen": 0}, "what": "one cell of amorphous Ta₀.₉Al₀.₁O₂.₄", "formula": "Al3Ta27O72", "method": "Quenched from the melt with the learned potential PET-MAD, which also gave the vibrations, and relaxed with its cell in r²SCAN (our DFT code). The gap with vibrations is from one snapshot, so its difference from the gap at rest is noisy. A gap is at Γ. It passes over one filled level for every 20 anions, and up to as many empty ones that are spread over fewer than ten atoms. The optical permittivity is from r²SCAN in VASP.", "check_against_measurements": {"summary": "This method failed its check, against 20 barriers for holes by photoemission on MoS₂ and WS₂ of one or more layers. A change of insulator was 1.31 eV off (root mean square), where 0.5 was allowed and predicting no change gives 1.28. The values were 1.0 eV off, and the worst, one each of TiO₂ and ZnO, 2.5 eV. Three changes of channel on silica were 0.95 eV off, against 0.57. Six conduction edges by internal photoemission were from 0.4 eV too low to 1.4 eV too high. These figures are from before hydrogen was tethered to the anions in the melt. The channel's gap, which the barrier for electrons subtracts, is unchecked, as are the density, the permittivity and the bonds.", "properties": {}}, "caveats": ["By our own rule, a cell is partly crystallised if its cations' strongest Bragg peak is over half a perfect crystal's. Glassy ones have 0.15 to 0.4 of it, and some lie between.", "The hybrid's gaps of these glasses can miss those of real films by about 2 eV either way. Silica's is 9.9 eV against a measured 8.9 (Afanas'ev and Stesmans, 2000)."], "quench_ps": 13.8, "partly_crystallised": false, "density_g_cm3": 6.702, "optical_permittivity_zz": 3.918, "gap_ev": {"r2scan": 4.165, "hse06": 5.235, "dielectric_dependent_pbe0": 6.053, "dielectric_dependent_pbe0_with_vibrations": 5.676}, "cations": {"Al": {"anions_around": 4.333, "median_bond_angstrom": 1.781}, "Ta": {"anions_around": 5.63, "median_bond_angstrom": 1.961}}, "largest_force_left_ev_angstrom": 0.027, "structure_from_learned_potential": {"lattice_angstrom": [[11.425, 0.0, 0.0], [0.0, 11.425, 0.0], [0.0, 0.0, 11.425]], "sites_fractional": [["O", 0.0531, 0.5545, 0.1778], ["Ta", 0.579, 0.4987, 0.4549], ["Ta", 0.2767, 0.9052, 0.7401], ["O", 0.1017, 0.2221, 0.2844], ["Ta", 0.3447, 0.0272, 0.9947], ["O", 0.9273, 0.0608, 0.1788], ["O", 0.5261, 0.6805, 0.9623], ["Ta", 0.6501, 0.0883, 0.1007], ["O", 0.36, 0.8687, 0.0254], ["O", 0.9353, 0.4587, 0.0024], ["Ta", 0.9334, 0.216, 0.2256], ["O", 0.2424, 0.5684, 0.6013], ["O", 0.6402, 0.6385, 0.3984], ["O", 0.0825, 0.0486, 0.4434], ["O", 0.9258, 0.8458, 0.7738], ["Ta", 0.0735, 0.558, 0.0136], ["O", 0.7532, 0.8681, 0.2976], ["O", 0.6067, 0.0313, 0.2469], ["Ta", 0.3301, 0.8794, 0.4571], ["O", 0.172, 0.4495, 0.9441], ["O", 0.3153, 0.2223, 0.2747], ["Ta", 0.6446, 0.9588, 0.4023], ["O", 0.5563, 0.7509, 0.2101], ["O", 0.8496, 0.255, 0.8826], ["O", 0.276, 0.9855, 0.5991], ["O", 0.3534, 0.7813, 0.6031], ["O", 0.0465, 0.26, 0.0863], ["O", 0.3547, 0.6403, 0.1204], ["O", 0.2894, 0.3626, 0.7097], ["O", 0.6908, 0.5479, 0.1751], ["Ta", 0.1974, 0.3158, 0.8342], ["O", 0.4502, 0.3545, 0.4462], ["Ta", 0.3134, 0.4046, 0.5368], ["O", 0.4541, 0.536, 0.3128], ["O", 0.7852, 0.6829, 0.6696], ["O", 0.2925, 0.0094, 0.3605], ["O", 0.2758, 0.2385, 0.9672], ["Ta", 0.3851, 0.6421, 0.6926], ["O", 0.4918, 0.9342, 0.4536], ["Ta", 0.8993, 0.8896, 0.1627], ["O", 0.2281, 0.0742, 0.1056], ["O", 0.0402, 0.3511, 0.7927], ["O", 0.5255, 0.3421, 0.1924], ["O", 0.7587, 0.9685, 0.068], ["O", 0.1678, 0.926, 0.87], ["Ta", 0.2033, 0.2407, 0.1261], ["Ta", 0.7075, 0.7046, 0.2461], ["O", 0.9921, 0.8641, 0.2922], ["O", 0.0809, 0.5953, 0.4203], ["Ta", 0.641, 0.6873, 0.8511], ["Ta", 0.0457, 0.8053, 0.8758], ["O", 0.7522, 0.9748, 0.7091], ["Ta", 0.7753, 0.9859, 0.8703], ["O", 0.706, 0.0885, 0.4726], ["O", 0.6937, 0.3754, 0.0187], ["Ta", 0.9699, 0.1949, 0.7818], ["O", 0.2745, 0.3957, 0.1498], ["O", 0.6994, 0.8461, 0.5189], ["Ta", 0.9615, 0.5257, 0.3279], ["O", 0.1792, 0.6982, 0.9735], ["O", 0.8318, 0.4259, 0.7405], ["O", 0.8982, 0.4635, 0.475], ["O", 0.16, 0.8218, 0.4749], ["O", 0.6688, 0.0963, 0.9202], ["Ta", 0.2037, 0.1426, 0.3994], ["Ta", 0.8119, 0.4124, 0.9127], ["O", 0.2518, 0.4368, 0.3911], ["O", 0.5498, 0.6638, 0.7159], ["Al", 0.0234, 0.8998, 0.4415], ["O", 0.8756, 0.3869, 0.2359], ["Ta", 0.8408, 0.5284, 0.6196], ["Ta", 0.8277, 0.8428, 0.62], ["O", 0.8949, 0.1932, 0.3793], ["Al", 0.8564, 0.1162, 0.5057], ["Ta", 0.1078, 0.675, 0.5667], ["Ta", 0.6903, 0.3869, 0.1923], ["O", 0.3478, 0.5835, 0.8417], ["O", 0.3601, 0.0264, 0.8301], ["O", 0.9265, 0.053, 0.8664], ["O", 0.9603, 0.7729, 0.5344], ["Ta", 0.3525, 0.7035, 0.9722], ["O", 0.1491, 0.7715, 0.7186], ["O", 0.8585, 0.6409, 0.3236], ["Ta", 0.3823, 0.3832, 0.2738], ["O", 0.9839, 0.6514, 0.9064], ["O", 0.6802, 0.4851, 0.5799], ["O", 0.0014, 0.5827, 0.649], ["O", 0.8154, 0.7468, 0.1247], ["Al", 0.4282, 0.6759, 0.2497], ["O", 0.3534, 0.7602, 0.3508], ["O", 0.6672, 0.3969, 0.3594], ["O", 0.7334, 0.5638, 0.8874], ["O", 0.9, 0.9685, 0.5202], ["O", 0.1359, 0.1623, 0.7943], ["O", 0.7476, 0.2118, 0.1627], ["O", 0.9905, 0.8665, 0.0245], ["O", 0.3781, 0.7907, 0.8111], ["O", 0.4464, 0.5217, 0.5785], ["O", 0.7125, 0.8289, 0.8859], ["O", 0.4837, 0.0876, 0.0545], ["O", 0.246, 0.2449, 0.5203], ["O", 0.9095, 0.1825, 0.6337]]}, "structure_after_r2scan": {"lattice_angstrom": [[11.492, -0.287, 0.247], [-0.287, 11.741, -0.305], [0.247, -0.305, 11.255]], "sites_fractional": [["O", 0.0471, 0.5645, 0.1728], ["Ta", 0.5779, 0.5039, 0.4559], ["Ta", 0.2862, 0.9042, 0.7418], ["O", 0.1027, 0.21, 0.2815], ["Ta", 0.3503, 0.0062, 0.0006], ["O", 0.9161, 0.0602, 0.1927], ["O", 0.5207, 0.6829, 0.946], ["Ta", 0.6503, 0.0749, 0.1126], ["O", 0.36, 0.8565, 0.0393], ["O", 0.9202, 0.4742, 0.9923], ["Ta", 0.9343, 0.215, 0.2322], ["O", 0.2381, 0.5786, 0.5957], ["O", 0.6397, 0.6395, 0.3997], ["O", 0.0904, 0.0445, 0.4427], ["O", 0.9326, 0.8594, 0.7798], ["Ta", 0.0627, 0.572, 0.0071], ["O", 0.7556, 0.8601, 0.3011], ["O", 0.6144, 0.0197, 0.262], ["Ta", 0.3333, 0.8862, 0.453], ["O", 0.1621, 0.4656, 0.9444], ["O", 0.3153, 0.2232, 0.2632], ["Ta", 0.6518, 0.9502, 0.4138], ["O", 0.5673, 0.7299, 0.2008], ["O", 0.8268, 0.2567, 0.8691], ["O", 0.284, 0.9854, 0.6055], ["O", 0.351, 0.7876, 0.5993], ["O", 0.044, 0.2589, 0.0902], ["O", 0.3524, 0.6345, 0.1162], ["O", 0.275, 0.376, 0.7041], ["O", 0.7068, 0.5366, 0.178], ["Ta", 0.1863, 0.327, 0.8347], ["O", 0.4444, 0.3608, 0.4399], ["Ta", 0.3059, 0.4098, 0.534], ["O", 0.4523, 0.5366, 0.3083], ["O", 0.784, 0.6879, 0.6779], ["O", 0.3058, 0.0132, 0.3612], ["O", 0.2652, 0.2649, 0.9608], ["Ta", 0.3807, 0.6526, 0.6865], ["O", 0.4969, 0.9339, 0.4661], ["Ta", 0.8964, 0.8903, 0.1708], ["O", 0.2323, 0.083, 0.0885], ["O", 0.0262, 0.3498, 0.8102], ["O", 0.5275, 0.3383, 0.1898], ["O", 0.7572, 0.957, 0.0764], ["O", 0.1841, 0.9264, 0.8847], ["Ta", 0.2026, 0.2439, 0.1208], ["Ta", 0.7135, 0.6924, 0.2423], ["O", 0.9958, 0.8675, 0.2898], ["O", 0.0797, 0.5966, 0.4145], ["Ta", 0.6445, 0.6788, 0.8348], ["Ta", 0.048, 0.8114, 0.8754], ["O", 0.76, 0.9682, 0.7211], ["Ta", 0.7845, 0.9715, 0.8856], ["O", 0.7153, 0.0802, 0.4838], ["O", 0.6901, 0.3704, 0.0169], ["Ta", 0.9628, 0.1923, 0.79], ["O", 0.275, 0.3953, 0.1535], ["O", 0.7005, 0.8414, 0.5274], ["Ta", 0.9564, 0.529, 0.3214], ["O", 0.1761, 0.7041, 0.9736], ["O", 0.8374, 0.4232, 0.7254], ["O", 0.8927, 0.4686, 0.4721], ["O", 0.1643, 0.8248, 0.4688], ["O", 0.6735, 0.0748, 0.9328], ["Ta", 0.2091, 0.141, 0.3903], ["Ta", 0.8036, 0.4125, 0.9003], ["O", 0.2453, 0.4325, 0.3905], ["O", 0.5457, 0.6744, 0.7042], ["Al", 0.0293, 0.8983, 0.4423], ["O", 0.8789, 0.3822, 0.2377], ["Ta", 0.8371, 0.5325, 0.6185], ["Ta", 0.829, 0.8442, 0.6232], ["O", 0.8997, 0.201, 0.3914], ["Al", 0.8662, 0.1093, 0.5071], ["Ta", 0.1097, 0.6811, 0.5601], ["Ta", 0.6935, 0.377, 0.1889], ["O", 0.3386, 0.586, 0.8307], ["O", 0.3821, 0.0172, 0.8369], ["O", 0.924, 0.0644, 0.8876], ["O", 0.9668, 0.7786, 0.5376], ["Ta", 0.3506, 0.6984, 0.971], ["O", 0.1483, 0.7815, 0.7178], ["O", 0.8601, 0.6424, 0.3284], ["Ta", 0.3848, 0.3834, 0.2709], ["O", 0.9802, 0.6641, 0.9002], ["O", 0.6734, 0.497, 0.5832], ["O", 0.9965, 0.5962, 0.6441], ["O", 0.8276, 0.7406, 0.1245], ["Al", 0.4304, 0.6693, 0.2446], ["O", 0.3641, 0.7664, 0.3439], ["O", 0.664, 0.4006, 0.3594], ["O", 0.709, 0.5441, 0.868], ["O", 0.9017, 0.9644, 0.5172], ["O", 0.13, 0.1738, 0.7899], ["O", 0.7451, 0.208, 0.1672], ["O", 0.9875, 0.879, 0.0246], ["O", 0.3747, 0.7887, 0.8108], ["O", 0.4388, 0.5268, 0.573], ["O", 0.7203, 0.8135, 0.8883], ["O", 0.4857, 0.0692, 0.0712], ["O", 0.2457, 0.2458, 0.5132], ["O", 0.9172, 0.1727, 0.638]]}, "run_times": ["r²SCAN and HSE06 on the channel in our DFT code, 2 runs (3 to 12 atoms): 24 to 45 s each on 16 vCPUs (AMD EPYC, Intel Xeon).", "melt, quench and vibrations of the glass with PET-MAD, 6 runs (102 atoms): 797 to 1,451 s each on 4 vCPUs (AMD EPYC, Intel Xeon).", "r²SCAN relaxation of the glass in our DFT code, 6 runs (102 atoms): 92 to 294 s each on 16 vCPUs (AMD EPYC).", "levels of the glass in our DFT code, once with HSE06 and twice with dielectric-dependent PBE0, 6 runs (102 atoms): 207 to 438 s each on 16 vCPUs (AMD EPYC, Intel Xeon).", "melt and quench of the film with PET-MAD, 16 runs (128 atoms): 969 to 3,145 s each on 4 vCPUs (AMD EPYC, Intel Xeon).", "relaxation of the sheet on the film with PET-MAD and D3, 16 runs (164 atoms): 273 to 1,157 s each on 4 vCPUs (AMD EPYC, Intel Xeon).", "r²SCAN+rVV10 relaxation of the stack in our DFT code, 16 runs (164 atoms): 77 to 345 s each on 16 vCPUs (AMD EPYC, Intel Xeon)."]}